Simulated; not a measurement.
{"reaction": "SbCl3(C2H4) → SbCl3 + C2H4", "what": "Loss of C2H4 from trichloro(ethylene)antimony as a neutral molecule, in the gas", "ligands": {"C2H4": "ethylene"}, "about": "Each species is calculated as one uncharged molecule in vacuum, in its lowest form found, whatever its form in a real solid, liquid or vapour. Molecules are chosen to fill series, and some have never been made.", "series": ["Loss of C2H4 from MCl3(C2H4) as a neutral molecule, in the gas", "Loss of L from SbCl3L as a neutral molecule, in the gas"], "method": {"program": "The DFT code, in Gaussian basis sets, with all electrons and scalar relativity (X2C).", "structures": "Shapes, conformers and spins were searched with the learned potential OrbMol-v2. The lowest few of each spin were then relaxed in PBE0-D3(BJ), which also gave the harmonic vibrations. That used x2c-TZVPPall on C and H, and the energies' basis on other atoms.", "energies": "Single points on those structures, each with a search for lower electronic states, in x2c-TZVPPall (quadruple zeta from K on) with added diffuse functions, and with no counterpoise correction. Open shells are unrestricted, and so is a singlet where that lowers it. Each species has the spin that is lowest in ωB97M-V, which is the main method. ωB97M(2) is a double hybrid.", "CCSD(T)": "On restricted Hartree–Fock orbitals, in x2c-TZVPPall, plus MP2's change on going to x2c-QZVPPall with added diffuse functions. Hf to Hg instead have cc-pwCVTZ-PP and cc-pwCVQZ-PP, with core potentials. The valence is correlated, with any shells just under it, and the rest is frozen. It isn't extrapolated to a complete basis.", "thermal_terms": "An ideal gas at 1 bar, of rigid rotors with PBE0-D3(BJ)'s unscaled harmonic vibrations. The entropy of modes under about 100 cm⁻¹ is damped by Grimme's formula. Only one conformer counts, so entropies and free energies of floppy molecules are rough. All the methods share these terms, and the spin–orbit shift.", "charges_and_bond_orders": "Intrinsic charges and spin populations come from the DFT code's own form of intrinsic atomic orbitals, and bond orders are Wiberg–Mayer indices in similar orbitals.", "spin_orbit_coupling": "Its shift is that of self-consistent two-component PBE0, in a triple-zeta basis with spin–orbit core potentials on heavy atoms. A light degenerate radical has its first-order lowering instead, and a free F, Cl or Br atom has its hydride's shift plus that lowering (an atom's from the DFT code's built-in PBE atom)."}, "check_against_measurements": "This reaction counts as unchecked, as the check had too few cases like it. On 25 measured binding enthalpies of neutral ligands (mostly CO on transition metals, and amines and ethers on group 13), ωB97M-V is off by a mean of 13 kJ/mol (12%), and misses the marks that were set beforehand.", "check_of_the_search": "Of 139 random reactions that were searched again, with 2.5 times the effort and other random starts, 0 of 263 species and 2 of 32 saddles came out over 4 kJ/mol lower. The largest fall in a barrier was 41 kJ/mol (13%). The reaction enthalpies moved by a mean of 0.1 kJ/mol (0.04%). That leaves out 1 whose repeat hadn't ended.", "products_less_reactants": {"enthalpy_at_298_K_kJ_per_mol": {"ωB97M-V": 14.6, "PBE0-D3(BJ)": 16.5, "r²SCAN-D4": 14.0, "ωB97M(2)": 13.3, "CCSD(T)": 13.7}, "agreement": "The 5 values agree on its sign. They span 3 kJ/mol, or 22% of ωB97M-V's.", "its_parts_kJ_per_mol": {"ωB97M-V electronic energy": 20.0, "spin–orbit shift": -0.1, "PBE0-D3(BJ) zero-point energy": -3.3, "heating to 298 K": -2.1}, "PBE0-D3(BJ)_entropy_at_298_K_J_per_mol_K": 113, "ωB97M-V_Gibbs_energy_at_1_bar_kJ_per_mol": {"298 K": -19, "500 K": -45, "700 K": -71}, "D3(BJ)_dispersion's_part_of_PBE0's_value_kJ_per_mol": 11.8}, "the_broken_bond_in_PBE0-D3(BJ)": {"ligand": "C2H4", "binds": "not bonded to the centre", "distances_Å": {"Sb–C": [3.381, 3.434]}, "sum_of_those_bonds'_orders": 0.06, "ligand's_intrinsic_charge_e": 0.03, "ligand's_Bader_charge_e": 0.03, "electronic_energy_to_part_the_unrelaxed_fragments_kJ_per_mol": 23, "their_relaxation_afterwards_kJ_per_mol": {"the rest": 0, "the ligand": 0}}, "ceilings_on_the_rate": {"method": "A rough ceiling, as no path was searched: the equilibrium constant, times the rate at which the two products would rejoin if every collision of hard spheres 5 Å across did so, and at most kT/h. A barrier to rejoining, a change of spin or the need to line up makes the real rate lower, perhaps by powers of ten. It's the forward rate alone, in the high-pressure limit, so a small molecule at a reactor's pressure can be far slower, and a surface far faster. The rates aren't checked against measurements, and an error of 10 kJ/mol changes one 8-fold at 300 °C. The methods share their entropies, whose error can be tenfold too, and isn't in the spread.", "200 °C": "In every method it's at the cap that kT/h sets, 10^13.0 per s, so the energies don't limit it.", "300 °C": "In every method it's at the cap that kT/h sets, 10^13.1 per s, so the energies don't limit it.", "400 °C": "In every method it's at the cap that kT/h sets, 10^13.1 per s, so the energies don't limit it."}, "species": [{"species": "SbCl3(C2H4)", "name": "trichloro(ethylene)antimony", "formula": "C2H4Cl3Sb", "spin": "singlet", "starts_relaxed": {"by the learned potential": 48, "by DFT, until clearly higher": 3}, "in_PBE0-D3(BJ)": {"bonds_to_the_centre": [{"ligand": "Cl", "count": 3, "distances_Å": {"Sb–Cl": 2.348}, "bond_order": 0.84, "relaxed_force_constant_N_per_m": 203, "ligand's_intrinsic_charge_e": -0.37}, {"ligand": "C2H4", "count": 1, "binds": "not bonded to the centre", "distances_Å": {"Sb–C": [3.381, 3.434]}, "sum_of_those_bonds'_orders": 0.06, "ligand's_intrinsic_charge_e": 0.03}], "angles_degrees": {"Cl–Sb–Cl": [96, 98]}, "centre's_charge_e": {"intrinsic": 1.08, "Bader": 1.61}, "dipole_moment_D": 3.34, "highest_filled_level_eV": -8.14, "orbital_gap_eV": 6.25, "zero_point_energy_kJ_per_mol": 146.4, "entropy_at_298_K_J_per_mol_K": 444, "strongest_harmonic_infrared_bands_[cm⁻¹,km/mol]": [[352, 172], [376, 27], [995, 74], [1007, 77], [1466, 12]], "atoms_Å": "Sb 0.000 0.000 0.000; Cl -0.715 1.657 1.502; Cl -1.972 -1.259 0.058; Cl -0.465 1.209 -1.951; C 0.214 -2.434 -2.413; C 1.452 -1.964 -2.338; H -0.076 -3.356 -1.923; H -0.558 -1.913 -2.966; H 1.738 -1.044 -2.836; H 2.228 -2.488 -1.791"}}, {"species": "SbCl3", "name": "antimony trichloride", "formula": "Cl3Sb", "spin": "singlet", "starts_relaxed": {"by the learned potential": 16, "by DFT, until clearly higher": 3}, "in_PBE0-D3(BJ)": {"bonds_to_the_centre": [{"ligand": "Cl", "count": 3, "distances_Å": {"Sb–Cl": 2.334}, "bond_order": 0.87, "relaxed_force_constant_N_per_m": 217, "ligand's_intrinsic_charge_e": -0.36}], "angles_degrees": {"Cl–Sb–Cl": [97]}, "centre's_charge_e": {"intrinsic": 1.07, "Bader": 1.61}, "dipole_moment_D": 2.52, "highest_filled_level_eV": -8.58, "orbital_gap_eV": 6.59, "zero_point_energy_kJ_per_mol": 8.9, "entropy_at_298_K_J_per_mol_K": 338, "strongest_harmonic_infrared_bands_[cm⁻¹,km/mol]": [[120, 2], [149, 4], [361, 160], [384, 23]], "atoms_Å": "Sb 0.000 0.000 0.000; Cl -1.268 1.504 1.255; Cl 0.190 1.301 -1.928; Cl 2.081 0.519 0.920"}}, {"species": "C2H4", "name": "ethylene", "formula": "C2H4", "smiles": "C=C", "spin": "singlet"}], "notes_on_the_results": {"remarks": ["In the lowest form found, C2H4 is only loosely held, over 1.3 times the sum of the covalent radii from the centre."]}, "run_times": ["search over shapes, conformers and spins, with the learned potential OrbMol-v2, 3 runs (4 to 10 atoms): 13 to 57 s each on 4 vCPUs (AMD EPYC, Intel Xeon).", "PBE0-D3(BJ) relaxations and vibrations, in the DFT code, 3 runs (4 to 10 atoms): 10 to 457 s each on 4 vCPUs (AMD EPYC).", "single points in four functionals, with PBE0's charges and bond orders, in the DFT code, 3 runs (4 to 10 atoms): 17 to 152 s each on 4 vCPUs (AMD EPYC).", "PBE0 single points without and with spin–orbit coupling, in the DFT code, 3 runs (4 to 10 atoms): 3 to 20 s each on 4 vCPUs (AMD EPYC).", "CCSD(T) in a triple-zeta basis, and MP2 in a quadruple-zeta one, in the DFT code (10 atoms): 94 s on 16 vCPUs (Intel Xeon).", "CCSD(T) in a triple-zeta basis, and MP2 in a quadruple-zeta one, in the DFT code (4 atoms): 18 s on 8 vCPUs (AMD EPYC).", "CCSD(T) in a triple-zeta basis, and MP2 in a quadruple-zeta one, in the DFT code (6 atoms): 5 s on 4 vCPUs (AMD EPYC).", "PBE0-D3(BJ) single points of the two unrelaxed fragments, in the DFT code (4 atoms): 11 s on 4 vCPUs (AMD EPYC)."]}